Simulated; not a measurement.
{"material": "amorphous B₃₈Si₃₇Ca₂₅ oxide", "family": "silicate glasses and oxynitrides", "design": {"base": "Si", "second": "Ca", "second_percent": 25, "third": "B", "third_percent": 38, "fourth": null, "fourth_percent": 0, "nitrogen": 0}, "nominal_atomic_percent": {"B": 14.84, "Ca": 9.77, "O": 60.94, "Si": 14.45}, "method": "One cell of this glass, which learned potentials quenched from the melt and DFT then relaxed. One cell's values scatter about the glass's. Springs kept the hot anions from pairing. So fast a quench leaves more disorder than a real glass has, and the composition may really crystallise or unmix. VASP then calculated the cells in r²SCAN+rVV10 at one k-point, without spin. A cell counts as relaxed if no force is over 0.15 eV/Å. A learned potential proposes how the ions follow a strain or a field, and directions in which it slides are pinned. That can leave one cell's modulus a fifth too high. The moduli are Voigt's averages, an upper bound. Neighbours are counted within 1.32 times the cation's usual distance to its three nearest anions, and their means are over the cations. The mean bond length averages each kind of bond's median. The formation energy is from the elements' crystals and molecules, whose runs had their own cutoff and k-meshes, with no correction. The electrons' responses are plain r²SCAN's. The spectrum is of independent electrons on a finer mesh, with the empty bands raised by HSE06's shift. Tauc's line is fitted where α is 30,000 to 200,000 per cm, and no gap is given where it ends well below the cells' lowest transitions. The index is at 633 nm, from ε∞ in a finite field, with that spectrum's dispersion.", "check_against_measurements": {"summary": "Against measurements on dense films and bulk glasses of oxides and oxynitrides, this method's mean error, and its root-mean-square error in a change, were: density 1% low and 5% (45 cases); Young's modulus 18% low and 21% (29 cases); index 1% high and 3% (34 cases); dielectric constant κ 3% low and 37% (76 cases); Tauc gap 13% low and 23% (31 cases, and 1 with no value). Over amorphous materials of all sorts, they were 1% high and 2% for 50 bond lengths, and 1% high and 13% for 53 coordination numbers. No formation energy or thermal conductivity was compared.", "properties": {"density": {"bar": "met", "least_change_taken_as_resolved": "12%"}, "Young's modulus": {"bar": "missed, with an error in a change of 21% (23% among films), against a bar of 11% and 64% for predicting no change", "least_change_taken_as_resolved": "26%"}, "refractive index": {"bar": "missed, with an error in a change of 4.1% among films, against a bar of 3.5% and 19% for predicting no change", "least_change_taken_as_resolved": "7%"}, "dielectric constant κ": {"bar": "missed, with an error in a change of 37% (45% among films), against a bar of 15% and 90% for predicting no change", "least_change_taken_as_resolved": "57%"}, "Tauc gap": {"bar": "missed, with an error in a change of 23%, against a bar of 9% and 39% for predicting no change", "least_change_taken_as_resolved": "26%"}, "mean bond length": {"bar": "missed, with an error in a change of 2.7% among films, against a bar of 2% and 22% for predicting no change", "least_change_taken_as_resolved": "4%"}, "mean coordination number": {"bar": "missed, with an error in a change of 13% (15% among films), against a bar of 10% and 69% for predicting no change", "least_change_taken_as_resolved": "17%"}}}, "atoms_in_the_cell": {"B": 14, "Ca": 10, "O": 59, "Si": 14}, "density_g_per_cm3": 2.378, "youngs_modulus_gpa": 43.19, "mean_coordination": 4.053, "mean_bond_length_angstrom": 1.799, "formation_energy_ev_per_atom": -2.913, "static_dielectric_constant": 5.828, "refractive_index": 1.547, "tauc_gap_ev": 6.495, "bulk_modulus_gpa": 28.713, "shear_modulus_gpa": 17.286, "electronic_dielectric_constant": 2.36, "hse06_gap_between_levels_at_gamma_ev": 5.727, "failures": [], "structure_from_the_learned_potential": {"cubic_cell_side_angstrom": 11.023, "positions_angstrom": {"B": [[7.198, 7.85, 3.608], [2.623, 2.934, 4.392], [2.515, 9.505, 8.217], [8.388, 6.011, 8.326], [1.194, 7.797, 9.352], [7.189, 0.157, 6.552], [4.487, 2.173, 2.015], [5.064, 4.794, 10.233], [3.887, 8.983, 1.667], [4.493, 4.249, 3.315], [9.506, 2.693, 1.454], [9.336, 10.393, 9.359], [3.21, 8.602, 10.367], [6.234, 9.708, 7.464]], "Ca": [[6.592, 0.488, 9.718], [9.447, 1.716, 4.446], [1.387, 6.662, 6.505], [8.41, 8.611, 1.251], [8.739, 2.275, 7.769], [4.938, 5.858, 5.579], [3.931, 0.833, 6.511], [10.54, 6.725, 3.392], [5.837, 6.456, 1.249], [2.199, 5.477, 0.4]], "O": [[2.48, 10.111, 4.221], [10.324, 3.372, 2.475], [3.914, 7.993, 4.901], [1.753, 3.178, 1.351], [2.208, 4.131, 9.2], [3.742, 3.772, 4.416], [7.377, 9.812, 6.542], [10.55, 5.848, 5.501], [8.969, 9.056, 9.588], [8.519, 7.656, 3.485], [0.184, 0.486, 4.482], [9.983, 6.865, 0.825], [9.763, 3.261, 5.988], [4.461, 3.531, 2.136], [6.437, 9.355, 8.835], [8.92, 5.708, 9.555], [2.081, 7.766, 10.429], [7.959, 10.745, 0.451], [11.01, 2.439, 9.076], [0.126, 4.797, 10.426], [1.564, 8.411, 8.182], [4.913, 1.427, 3.082], [3.024, 8.258, 2.434], [6.594, 1.908, 0.806], [3.501, 2.815, 7.235], [4.103, 8.575, 0.372], [1.069, 5.429, 2.336], [7.087, 7.644, 10.766], [3.825, 1.622, 0.937], [0.137, 4.715, 7.716], [4.268, 5.697, 10.822], [1.747, 0.732, 2.327], [2.542, 10.407, 7.306], [0.055, 7.104, 9.378], [5.166, 5.383, 3.411], [8.587, 5.155, 7.271], [8.608, 0.249, 8.686], [4.828, 4.234, 9.012], [8.748, 1.693, 2.259], [6.967, 11.009, 2.804], [6.002, 0.25, 7.403], [1.354, 7.671, 4.464], [7.645, 7.134, 8.174], [6.432, 8.164, 2.535], [2.699, 1.588, 4.652], [7.816, 1.165, 5.981], [10.291, 1.931, 0.502], [1.412, 3.406, 3.995], [6.484, 7.752, 4.876], [4.512, 10.114, 2.059], [1.597, 1.104, 10.701], [10.584, 10.805, 9.872], [3.311, 5.494, 7.135], [6.227, 4.467, 10.975], [7.428, 2.636, 9.498], [5.166, 8.945, 6.885], [8.589, 3.62, 0.794], [3.363, 9.459, 9.345], [5.251, 10.295, 4.628]], "Si": [[5.4, 10.9, 3.133], [10.188, 6.174, 10.45], [2.603, 8.515, 4.017], [5.315, 8.803, 5.295], [1.638, 0.453, 3.946], [7.519, 8.267, 9.372], [0.022, 1.277, 10.298], [3.468, 4.152, 8.058], [9.996, 4.738, 6.483], [0.596, 3.966, 9.075], [7.609, 0.806, 1.545], [2.203, 1.623, 1.069], [7.28, 3.211, 10.964], [0.826, 3.879, 2.54]]}}, "structure_relaxed_by_dft": {"cubic_cell_side_angstrom": 10.968, "positions_angstrom": {"B": [[7.197, 7.834, 3.661], [2.666, 2.864, 4.375], [2.286, 9.461, 7.953], [8.302, 5.94, 8.31], [1.049, 7.784, 9.25], [7.12, 0.119, 6.605], [4.545, 2.198, 1.982], [5.064, 4.867, 10.227], [3.887, 9.022, 1.543], [4.571, 4.186, 3.4], [9.522, 2.698, 1.446], [9.251, 10.321, 9.341], [3.046, 8.761, 10.168], [6.133, 9.621, 7.499]], "Ca": [[6.477, 0.481, 9.733], [9.386, 1.612, 4.472], [1.408, 6.609, 6.345], [8.37, 8.596, 1.3], [8.686, 2.246, 7.775], [5.063, 5.831, 5.699], [3.849, 0.786, 6.536], [10.477, 6.643, 3.331], [5.882, 6.326, 1.418], [2.187, 5.594, 0.364]], "O": [[2.505, 9.998, 4.044], [10.336, 3.413, 2.427], [3.925, 7.911, 4.818], [1.801, 3.191, 1.263], [2.205, 4.162, 9.179], [3.804, 3.662, 4.459], [7.303, 9.719, 6.602], [10.499, 5.765, 5.431], [8.874, 8.987, 9.582], [8.521, 7.674, 3.522], [0.174, 0.401, 4.313], [9.861, 6.78, 0.877], [9.713, 3.193, 5.982], [4.521, 3.554, 2.165], [6.321, 9.264, 8.873], [8.816, 5.591, 9.536], [1.972, 7.859, 10.3], [7.912, 10.709, 0.483], [10.965, 2.42, 9.024], [0.106, 4.754, 10.406], [1.364, 8.34, 8.03], [4.9, 1.428, 3.064], [3.129, 8.156, 2.295], [6.576, 1.941, 0.879], [3.524, 2.771, 7.301], [3.966, 8.88, 0.184], [1.147, 5.434, 2.3], [7.031, 7.571, 10.808], [3.898, 1.677, 0.869], [0.128, 4.698, 7.685], [4.291, 5.763, 10.863], [1.839, 0.756, 2.259], [2.312, 10.264, 6.948], [10.911, 7.051, 9.369], [5.298, 5.289, 3.562], [8.528, 5.124, 7.224], [8.501, 0.235, 8.691], [4.821, 4.349, 8.985], [8.757, 1.717, 2.279], [6.986, 0.018, 2.868], [5.91, 0.212, 7.439], [1.386, 7.565, 4.303], [7.539, 7.058, 8.191], [6.411, 8.129, 2.592], [2.678, 1.514, 4.654], [7.745, 1.125, 6.023], [10.294, 1.89, 0.513], [1.495, 3.373, 3.916], [6.493, 7.721, 4.929], [4.575, 10.071, 2.04], [1.649, 1.084, 10.589], [10.527, 10.73, 9.806], [3.301, 5.459, 7.071], [6.225, 4.482, 10.949], [7.332, 2.607, 9.465], [5.072, 8.863, 6.88], [8.598, 3.606, 0.757], [3.134, 9.551, 9.078], [5.23, 10.251, 4.644]], "Si": [[5.405, 10.857, 3.151], [10.067, 6.089, 10.441], [2.646, 8.404, 3.873], [5.277, 8.748, 5.288], [1.659, 0.404, 3.856], [7.423, 8.189, 9.4], [0.058, 1.248, 10.236], [3.467, 4.156, 8.045], [9.944, 4.685, 6.448], [0.596, 3.954, 9.046], [7.606, 0.83, 1.59], [2.273, 1.644, 0.996], [7.252, 3.213, 10.925], [0.906, 3.879, 2.479]]}}, "run_times": ["melt and quench on the learned potential PET-MAD-S 1.6 (with VASP's single points, to correct its pressure), 6 runs (97 to 103 atoms): 6,188 to 9,805 s each on 4 vCPUs (AMD EPYC).", "r²SCAN+rVV10 relaxation in VASP, 6 runs (97 to 103 atoms): 448 to 2,725 s each on 16 vCPUs (AMD EPYC, Intel Xeon).", "r²SCAN response to a field in VASP, 4 runs (97 to 103 atoms): 1,058 to 2,445 s each on 16 vCPUs (AMD EPYC, Intel Xeon).", "r²SCAN response to a field in VASP (again, by damped steps, as the Born charges had missed their sum rule), 2 runs (97 to 103 atoms): 1,399 to 3,211 s each on 16 vCPUs (AMD EPYC, Intel Xeon).", "r²SCAN+rVV10 force constants in VASP, 4 runs (97 to 103 atoms): 589 to 1,004 s each on 16 vCPUs (AMD EPYC, Intel Xeon).", "r²SCAN+rVV10 elastic constants in VASP, 6 runs (97 to 103 atoms): 823 to 3,252 s each on 16 vCPUs (AMD EPYC, Intel Xeon).", "HSE06 levels in VASP, 4 runs (97 to 103 atoms): 188 to 226 s each on 16 vCPUs (AMD EPYC).", "r²SCAN optical spectrum in VASP, 4 runs (97 to 103 atoms): 403 to 897 s each on 16 vCPUs (AMD EPYC, Intel Xeon)."]}